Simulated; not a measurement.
{"formula": "La2ScPt3Si4", "space_group": "P-4m2", "property": "electric field gradients and quadrupole couplings", "method": {"name": "r²SCAN", "program": "dft", "known_error": "In our tests on 74 crystals, 83 quadrupole couplings of various elements lay typically 10% from the measured ones, and within 25% four times in five, though small ones can be far off."}, "notes": ["Spin–orbit coupling is left out, which can move the gradients at and beside Pt. In our tests it moved some heavy elements' by next to nothing, and Bi's in Bi₂Se₃ by over half."], "caution": "Some of these results are doubtful; see the notes after them.", "structure": {"cell": {"a": 4.265, "c": 10.567}, "sites": [["La", "2g", 0, 0.5, 0.2629], ["Sc", "1a", 0, 0, 0], ["Pt", "1b", 0.5, 0.5, 0], ["Pt", "2g", 0, 0.5, 0.6122], ["Si", "1c", 0.5, 0.5, 0.5], ["Si", "1d", 0, 0, 0.5], ["Si", "2g", 0, 0.5, 0.8483]], "relaxed_in": "r²SCAN", "starting_structure": "a calculated one from the Alexandria database"}, "values": {"sites": null}, "ground_state": {"method": "r²SCAN", "program": "dft", "energy_above_hull_meV_per_atom": 59, "magnetic_order": "none"}, "notes_on_the_results": {"notes": ["The gradients are for atoms at rest. Vzz is the tensor's principal value of largest size, in 10²¹ V/m², and η its asymmetry. A site's number counts its element's sites in the structure's order. None is given as a value, since a gradient at Pt didn't settle.", "The gradient at Pt1 didn't settle, since its Vzz of about +0.13 changes by 0.11 on a coarser mesh of k-points.", "At Pt2, Vzz = −4.55 along c (towards a neighbouring Si) and η = 0.85.", "By Löwdin's projections, Pt2's d orbitals hold 8.91 electrons, and dxy + dx²−y² − (dxz + dyz)/2 − dz² is −0.07, with z along the axis of Vzz. These counts move charge from anions to cations, so they compare only between sites with like neighbours, and to about 0.03 electron. A positive imbalance makes Vzz more positive, but uneven p orbitals, which aren't counted, often outweigh it.", "Vzz at other sites: La +5.25, Sc +0.07, Si1 −2.70, Si2 −2.91, Si3 −4.05.", "At another element's site that isn't called unsure, a coarser mesh of k-points may change the gradient by up to a quarter, or by 0.04 × 10²¹ V/m² where it is small."]}, "run_times": {"this_property": ["r²SCAN single point with electric field gradients (10 atoms, 2,000 k-points, 800 eV cutoff): 57 s on 16 vCPUs (AMD EPYC).", "r²SCAN single point with electric field gradients (10 atoms, 968 k-points, 800 eV cutoff): 2.2 min on 4 vCPUs (AMD EPYC).", "r²SCAN single point (10 atoms, 432 k-points): 31 s on 4 vCPUs (AMD EPYC).", "Together these used 26 vCPU-minutes."]}}